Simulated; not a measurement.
{"formula": "Fr3Co2Br8", "space_group": "R-3m", "property": "magnetic ground state among collinear orders", "method": {"name": "r²SCAN+U+rVV10 (U = 2.3 eV on Co)", "program": "dft", "known_error": "On oxides and halides with a U in our tests, it told rightly whether a magnet has a net moment or is an antiferromagnet in 158 of 184, missed measured ordered moments by 0.3 μB on average, and gave an order to 10 of 11 that really have none."}, "notes": ["The moments are spins alone, and a site's is that within a sphere whose radius is about 0.4 of its atom's shortest bond.", "A label such as Br2 counts that element's sites, in the structure's order.", "The values with spin–orbit coupling rest on a further run, with no atom moved and the spins started along c. All the others leave it out.", "The polarisation is averaged over about 0.1 eV.", "Nearly all the compounds of Fr from which the hull is built are copies of like elements' compounds, so a missing competing phase is likelier than usual."], "caution": "Some of these results are doubtful; see the notes after them.", "values": {"magnetic_order": "ferromagnetic", "kind_of_order_is_decided_in_this_method": false, "net_moment_μB_per_formula_unit": 5.0, "magnetisation_T": 0.12, "site_moments_μB": {"Co": 2.5, "Br2": -0.04}, "spin_polarisation_at_fermi_level_percent": 78, "whole_band_gap_of_the_insulating_spin_eV": 3.12, "with_spin_orbit": {"sizes_of_spin_moments_μB": {"Co": 2.5}, "net_spin_moment_μB_per_formula_unit": 5.02}, "without_it_on_the_same_k_points": {"sizes_of_spin_moments_μB": {"Co": 2.5}, "net_spin_moment_μB_per_formula_unit": 5.0}, "list_of_orders": [{"order": "spins opposed in all of the Co–Co pairs at 5.67 Å and all at 6.16 Å", "energy_meV_per_magnetic_atom": -0.3}, {"order": "spins opposed in all of the Co–Co pairs at 5.67 Å and none at 6.16 Å", "energy_meV_per_magnetic_atom": 0.0}, {"order": "parallel spins", "energy_meV_per_magnetic_atom": 0}, {"order": "spins opposed in none of the Co–Co pairs at 5.67 Å and all at 6.16 Å", "energy_meV_per_magnetic_atom": 0.3}]}, "structure": {"cell": {"a": 7.426, "c": 30.248}, "sites": [["Fr", "3a", 0, 0, 0], ["Fr", "6c", 0, 0, 0.2083], ["Co", "6c", 0, 0, 0.4064], ["Br", "6c", 0, 0, 0.3279], ["Br", "18h", 0.1623, 0.8377, 0.1035]], "relaxed_in": "r²SCAN+U+rVV10 (U = 2.3 eV on Co)", "starting_structure": "a guess, made by putting other elements into another crystal's structure, with its cell estimated from like compounds, by learned potentials and a fit to DFT's volumes"}, "ground_state": {"method": "r²SCAN+U+rVV10", "program": "dft", "energy_above_hull_meV_per_atom": 66}, "notes_on_the_results": {"notes": ["By their coarse meshes of k-points, the list's energies can be several meV off.", "The magnetic order is undecided, since the lowest states are too close to rank with confidence. One of them has opposed spins and no net moment, and the values are for another.", "This is the lowest state found from 12 collinear starts. The list's distances and energies, per Co, are from rougher runs with fewer k-points, on the structure relaxed from parallel spins. With the full k-points, and relaxed only where that promised a gain, the best other state lies 0.2 meV per Co higher. The list leaves out further states, from +15.8 up.", "The electrons with a U may settle in several states, and this is the lowest that a search found in this cell.", "It is a half-metal, with its gap in the minority spin. The polarisation's average reaches an edge of that gap, so the polarisation isn't a half-metal's 100% in the other spin, and the crystal may only be near one.", "The crystal comes out as a metal with its U, which suits insulators: a U favours moments, and an order of charges or orbitals that would open a gap can be missed."]}}